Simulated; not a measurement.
{"formula": "YScPt2Sb2", "space_group": "Pm", "property": "Bader charges", "method": {"name": "r²SCAN, with Bader's analysis of the density", "program": "our DFT code", "known_error": "In our tests on over 100 crystals, our DFT code's and VASP's mean charges of an element differed by 0.01 e in the median, and by about 0.3 e at most, in perchlorates, where our DFT code's match a calculation with all the electrons."}, "notes": ["Sites are numbered by element in the order of the structure's list, and are given only where an element's atoms differ by 0.05 e or more.", "A Bader charge is not an oxidation state: in a salt it's usually smaller, and in an alloy it also counts how the atoms share the space.", "Our own script averages the atoms' charges, and gives any maximum of the density on a bond between two like atoms of a non-metal or metalloid to those atoms.", "The values leave out spin–orbit coupling.", "The remaining notes are on the crystal's structure and ground state.", "With spin–orbit coupling a gap in r²SCAN is usually too narrow, so it needn't be nearer the real one than the gap without."], "caution": "The crystal's structure or ground state is in some doubt; see the notes after the results.", "values": {"mean_charges_e": {"Y": 1.75, "Sc": 1.66, "Pt": -1.54, "Sb": -0.17}, "charges_of_unlike_sites_e": {"Sb1": -0.11, "Sb2": -0.13, "Sb3": 0.01, "Sb4": -0.17, "Sb5": -0.28, "Sb6": -0.11, "Sb7": -0.32, "Sb8": -0.25}, "mean_basin_volumes_Å3": {"Y": 15.1, "Sc": 11.4, "Pt": 26.8, "Sb": 27.7}}, "structure": {"cell": {"a": 9.158, "b": 4.574, "c": 13.724, "beta": 109.41}, "sites": [["Y", "1a", 0, 0, 0], ["Y", "1a", 0.2502, 0, 0.498], ["Y", "1a", 0.5024, 0, 0.9998], ["Y", "1b", 0.1242, 0.5, 0.7469], ["Sc", "1a", 0.7472, 0, 0.496], ["Sc", "1b", 0.3766, 0.5, 0.2498], ["Sc", "1b", 0.6262, 0.5, 0.7463], ["Sc", "1b", 0.8747, 0.5, 0.2502], ["Pt", "1a", 0.1875, 0, 0.8737], ["Pt", "1a", 0.4418, 0, 0.3701], ["Pt", "1a", 0.6859, 0, 0.8661], ["Pt", "1a", 0.9294, 0, 0.3708], ["Pt", "1b", 0.0665, 0.5, 0.133], ["Pt", "1b", 0.3244, 0.5, 0.6264], ["Pt", "1b", 0.5679, 0.5, 0.1322], ["Pt", "1b", 0.8036, 0.5, 0.6178], ["Sb", "1a", 0.1258, 0, 0.2512], ["Sb", "1a", 0.3793, 0, 0.7484], ["Sb", "1a", 0.6262, 0, 0.2504], ["Sb", "1a", 0.8694, 0, 0.7433], ["Sb", "1b", 0.2524, 0.5, 0.0032], ["Sb", "1b", 0.5019, 0.5, 0.495], ["Sb", "1b", 0.751, 0.5, 0.9988], ["Sb", "1b", 0.994, 0.5, 0.4956]], "relaxed_in": "r²SCAN", "starting_structure": "a calculated one from the Open Quantum Materials Database"}, "ground_state": {"method": "r²SCAN", "program": "our DFT code", "energy_above_hull_meV_per_atom": 10, "magnetic_order": "none"}, "notes_on_the_results": {"notes": ["The remaining notes are on the crystal's structure and ground state.", "The ground state's band edges weren't searched for again with spin–orbit coupling, so its gap with that may be too wide.", "Without spin–orbit coupling, a narrow gap in r²SCAN of a compound of Sb, Te, Hg or Tl can be too wide as well as too narrow."]}, "run_times": {"this_property": ["Our DFT code, r²SCAN single point with Bader charges (24 atoms, 80 k-points): 43 s on 16 vCPUs (AMD EPYC)."]}}